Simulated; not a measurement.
{"material": "amorphous SiO₂/largely crystalline HfO₂ with an oxide layer of 75% Sn and 25% La", "family": "dipole layers between amorphous silica and largely crystalline hafnia", "design": {"dopant": "Sn", "codopant": "La", "share": 25}, "added_cations_1e14_per_cm2": {"La": 1.81, "Sn": 5.44}, "method": "Learned potentials made this structure. NEP89 quenched the two films, and PET-MAD relaxed them, and then, with every mass set to 25 u, melted the middle of the stack at 5000 K, held it at 3200 K for 4.5 ps, cooled it to 1400 K in 9 ps and then to 100 K, and relaxed it. r²SCAN at 500 eV (PAW, Γ point, dipole correction) then relaxed it for up to 12 steps, towards 0.12 eV/Å. Atoms tagged 0 stayed where the potentials put them, and those tagged 2 moved as one body. The undoped stacks' and crystalline oxides' values were calculated beforehand in the DFT code, with the same PAW files. A threshold shift is the vacuum step of a blank, which is the same stack with a layer of HfO₂, less this stack's.", "check_against_measurements": "This method missed its check: for six elements, differences between mean shifts were 0.32 V off, where 0.25 was allowed and predicting no change gives 0.44. That supports a large change's direction, and not its size. The other quantities are unchecked. No measured shift was compared for Sn.", "limits": "There is no silicon channel, gate metal or fixed charge, and the layer was put at the interface by hand. The potentials have no explicit long-range electrostatics. PET-MAD's energies favour large dipoles more than r²SCAN's do, so it probably exaggerates differences between layers. The slab's free faces can set its gap. The melt's height is fixed by an assumed volume for each oxide, which the added thickness mostly repeats.", "note": "This is one small glass. Its step scatters from glass to glass by 0.6 to 1.2 V, depending on the layer, so only the mean of many is a prediction. A state's shares are as the DFT code divides it among the atoms, and another division would give other shares.", "zero_of_the_shifts": "The blank only adds HfO₂ to HfO₂, which should shift nothing, yet its vacuum step lies 0.26 ± 0.05 V from that of the stack with no layer, for an unknown cause. So the zero of these shifts is unsure by about that much, and those from the blank were mostly more negative than the measured ones. This layer's mean shift is negative from the blank and positive from the stack with no layer, so the calculation doesn't show which way it moves a threshold.", "threshold_shift_of_all_cells_V": {"mean": -0.218, "standard_error": 0.074, "cells": 124, "mean_from_the_stack_with_no_layer": 0.048}, "r2SCAN": {"vacuum_step_hafnia_less_silica_eV": -0.559, "slab_gap_eV": 2.478, "highest_filled_state_shares": {"O": 0.96, "Si": 0.0, "Hf": 0.04, "Sn": 0.0, "La": 0.0}, "lowest_empty_state_shares": {"O": 0.59, "Si": 0.01, "Hf": 0.07, "Sn": 0.3, "La": 0.03}, "threshold_shift_V": -0.439, "largest_force_left_eV_per_angstrom": 0.068, "dopants": {"La": {"effective_coordination_number": 5.62, "oxygen_bond_angstrom": 2.439, "share_of_its_oxygens_on_Si": 0.3, "share_of_its_oxygens_on_Hf": 0.4}, "Sn": {"effective_coordination_number": 4.87, "oxygen_bond_angstrom": 2.036, "share_of_its_oxygens_on_Si": 0.21, "share_of_its_oxygens_on_Hf": 0.62}}, "Si_O_Si_bridges": 44, "oxygens_on_one_Si": 8, "O_O_bonds": 0}, "structure_from_the_learned_potentials": {"cell_angstrom": [10.5, 10.5, 30.0], "elements": "O O Si Si Si Si O Si O O O Si O O O O O O O O Si Si Si Si O O O O O O O Si O O O O O O Si O Si O O O Si Si Si Si O O Si Si Si O O O Si O O O O O O Si Si Si O O O O O O Hf O O O Hf O Hf O O Hf Hf O Hf O O O O Hf O Hf Hf O O O O O O O O O O O O O O O O Hf O O Hf Hf O Hf O O O O Hf Hf Hf O Hf Hf Hf Hf O O O O O O Hf O O O O Hf Hf O O Hf O Sn O O Sn Sn O O La O O O O O La Sn O O O Sn Sn O O", "tags": "01000011111001110101001001000010001001101101101111101111101100010011000011211122222122212221112211222121211111121222211212121221121122211211212111111111111111111111111", "positions_angstrom": [[1.488, 1.186, 7.232], [3.729, 1.373, 10.303], [5.208, 3.607, 6.577], [2.001, 6.512, 8.798], [0.108, 1.765, 7.927], [2.524, 10.424, 7.007], [1.058, 6.905, 14.06], [8.564, 10.145, 12.512], [2.485, 3.158, 11.517], [3.433, 0.917, 12.885], [9.276, 0.948, 11.807], [10.142, 4.735, 8.227], [2.964, 9.984, 8.525], [9.36, 7.408, 9.866], [4.601, 9.338, 10.259], [2.158, 9.653, 14.45], [0.076, 7.246, 5.433], [6.807, 9.843, 15.79], [6.92, 10.474, 6.445], [9.159, 7.943, 19.753], [5.449, 0.636, 6.779], [6.545, 5.991, 6.718], [3.599, 4.354, 11.582], [3.738, 6.014, 6.442], [5.057, 3.62, 8.193], [6.68, 3.994, 10.309], [7.717, 6.801, 5.962], [5.443, 2.107, 6.1], [2.614, 6.814, 5.609], [1.752, 9.341, 6.075], [2.678, 7.285, 10.129], [5.653, 4.68, 9.256], [9.348, 0.839, 7.418], [1.266, 7.563, 7.801], [8.013, 9.231, 11.271], [9.539, 5.99, 7.406], [3.376, 6.123, 8.026], [5.2, 7.257, 11.519], [9.235, 6.03, 10.758], [9.103, 8.836, 6.548], [6.395, 9.514, 14.256], [0.091, 1.862, 9.54], [10.342, 3.314, 7.447], [10.216, 9.831, 9.975], [6.515, 6.954, 12.44], [9.23, 7.217, 6.362], [2.75, 1.57, 11.575], [3.368, 9.871, 13.429], [4.301, 4.94, 10.243], [9.26, 4.818, 9.647], [10.466, 0.752, 10.706], [4.172, 0.146, 9.404], [3.864, 8.079, 10.984], [7.806, 6.374, 11.565], [0.056, 5.985, 11.754], [3.127, 8.745, 12.271], [1.143, 5.71, 12.941], [7.96, 9.428, 8.642], [1.366, 0.756, 11.481], [0.757, 4.449, 13.961], [6.523, 4.466, 6.151], [3.907, 4.44, 6.014], [3.986, 0.092, 6.259], [8.855, 8.935, 9.904], [1.427, 7.761, 6.185], [8.323, 10.082, 7.216], [4.793, 3.647, 12.486], [2.689, 5.487, 12.377], [5.176, 6.732, 6.251], [1.083, 5.178, 8.838], [6.45, 5.825, 8.369], [5.37, 0.556, 8.398], [7.497, 0.946, 20.21], [2.373, 2.192, 19.131], [7.533, 4.235, 22.745], [0.983, 3.681, 16.967], [0.454, 8.798, 14.764], [9.175, 5.544, 20.901], [7.534, 8.016, 24.124], [0.539, 6.769, 22.542], [4.034, 4.24, 22.754], [5.784, 5.351, 23.028], [4.032, 8.018, 24.129], [1.04, 8.282, 19.124], [5.784, 0.107, 23.036], [0.534, 4.24, 22.754], [9.283, 1.47, 24.516], [3.868, 3.972, 17.865], [2.283, 1.474, 24.524], [4.033, 2.77, 24.148], [5.784, 1.472, 24.514], [1.095, 5.674, 16.037], [10.073, 8.861, 17.999], [2.428, 1.348, 16.152], [2.284, 9.167, 24.56], [2.284, 3.919, 24.567], [7.225, 3.307, 14.298], [4.783, 8.284, 17.044], [9.28, 3.915, 24.566], [0.536, 9.494, 22.744], [4.026, 1.521, 22.561], [8.299, 3.84, 17.35], [2.282, 6.724, 24.507], [2.159, 6.015, 17.739], [7.532, 1.517, 22.559], [7.428, 2.846, 19.714], [4.551, 6.13, 19.038], [6.09, 5.485, 20.978], [6.415, 8.415, 19.609], [5.544, 4.506, 19.378], [0.342, 7.613, 16.477], [4.022, 6.77, 22.543], [0.395, 6.773, 20.275], [0.536, 8.017, 24.129], [5.786, 9.163, 24.556], [2.284, 0.113, 23.042], [7.534, 9.49, 22.738], [4.607, 3.136, 20.368], [4.813, 9.668, 14.106], [4.032, 9.494, 22.744], [4.096, 6.468, 17.208], [0.534, 2.77, 24.148], [4.025, 1.296, 20.417], [9.285, 6.72, 24.496], [0.643, 1.26, 20.273], [9.284, 5.35, 23.028], [2.283, 5.357, 23.033], [7.451, 7.018, 20.447], [5.769, 0.347, 20.941], [5.787, 3.916, 24.566], [5.905, 5.583, 16.439], [2.288, 0.314, 20.923], [5.782, 6.723, 24.494], [0.535, 1.522, 22.561], [7.534, 2.768, 24.144], [1.873, 5.371, 20.591], [9.33, 0.427, 20.845], [9.282, 9.16, 24.554], [8.854, 3.951, 12.319], [8.97, 4.195, 19.301], [9.285, 0.107, 23.037], [3.083, 5.654, 15.475], [7.532, 6.763, 22.54], [1.83, 4.291, 18.87], [4.753, 0.764, 18.571], [3.769, 1.999, 17.412], [5.265, 2.284, 16.095], [6.213, 5.623, 13.32], [9.298, 3.834, 14.249], [6.872, 3.989, 12.274], [0.115, 0.57, 18.426], [6.826, 8.097, 13.56], [7.439, 1.707, 16.296], [9.65, 2.154, 15.301], [7.286, 0.131, 13.414], [0.099, 3.127, 19.803], [9.327, 5.488, 15.453], [7.422, 5.65, 18.86], [4.773, 4.184, 14.853], [6.482, 9.014, 17.716], [9.631, 9.325, 13.392], [7.624, 0.129, 18.312], [8.14, 7.826, 17.175], [7.859, 5.819, 16.824], [0.558, 1.572, 16.646], [10.426, 5.516, 18.667], [10.328, 10.116, 16.191]]}, "structure_after_r2SCAN": {"cell_angstrom": [10.5, 10.5, 30.0], "elements": "O O Si Si Si Si O Si O O O Si O O O O O O O O Si Si Si Si O O O O O O O Si O O O O O O Si O Si O O O Si Si Si Si O O Si Si Si O O O Si O O O O O O Si Si Si O O O O O O Hf O O O Hf O Hf O O Hf Hf O Hf O O O O Hf O Hf Hf O O O O O O O O O O O O O O O O Hf O O Hf Hf O Hf O O O O Hf Hf Hf O Hf Hf Hf Hf O O O O O O Hf O O O O Hf Hf O O Hf O Sn O O Sn Sn O O La O O O O O La Sn O O O Sn Sn O O", "tags": "01000011111001110101001001000010001001101101101111101111101100010011000011211122222122212221112211222121211111121222211212121221121122211211212111111111111111111111111", "positions_angstrom": [[1.488, 1.186, 7.232], [3.733, 1.354, 10.324], [5.208, 3.607, 6.577], [2.001, 6.512, 8.798], [0.108, 1.765, 7.927], [2.524, 10.424, 7.007], [1.025, 6.848, 13.971], [8.519, 10.119, 12.447], [2.42, 3.144, 11.432], [3.354, 0.94, 12.899], [9.226, 0.94, 11.768], [10.142, 4.735, 8.227], [2.964, 9.984, 8.525], [9.309, 7.371, 9.84], [4.613, 9.324, 10.228], [2.113, 9.586, 14.409], [0.076, 7.246, 5.433], [6.686, 9.774, 15.712], [6.92, 10.474, 6.445], [9.066, 7.777, 19.535], [5.449, 0.636, 6.779], [6.545, 5.991, 6.718], [3.554, 4.324, 11.518], [3.738, 6.014, 6.442], [5.057, 3.62, 8.193], [6.667, 3.945, 10.272], [7.717, 6.801, 5.962], [5.443, 2.107, 6.1], [2.614, 6.814, 5.609], [1.752, 9.341, 6.075], [2.657, 7.283, 10.116], [5.653, 4.68, 9.256], [9.348, 0.839, 7.418], [1.266, 7.563, 7.801], [7.935, 9.225, 11.217], [9.539, 5.99, 7.406], [3.376, 6.123, 8.026], [5.133, 7.247, 11.522], [9.176, 5.988, 10.736], [9.103, 8.836, 6.548], [6.333, 9.444, 14.179], [0.078, 1.838, 9.534], [10.342, 3.314, 7.447], [10.194, 9.792, 9.984], [6.455, 6.891, 12.407], [9.23, 7.217, 6.362], [2.705, 1.562, 11.556], [3.298, 9.866, 13.377], [4.301, 4.948, 10.221], [9.228, 4.789, 9.611], [10.435, 0.723, 10.691], [4.172, 0.146, 9.404], [3.837, 8.091, 10.956], [7.739, 6.37, 11.505], [0.026, 5.968, 11.681], [3.04, 8.798, 12.177], [1.107, 5.661, 12.857], [7.96, 9.428, 8.642], [1.337, 0.726, 11.458], [0.71, 4.388, 13.846], [6.523, 4.466, 6.151], [3.907, 4.44, 6.014], [3.986, 0.092, 6.259], [8.83, 8.901, 9.896], [1.427, 7.761, 6.185], [8.323, 10.082, 7.216], [4.724, 3.562, 12.399], [2.648, 5.457, 12.296], [5.176, 6.732, 6.251], [1.083, 5.178, 8.838], [6.45, 5.825, 8.369], [5.37, 0.556, 8.398], [7.5, 0.878, 20.028], [2.386, 1.971, 18.88], [7.498, 4.025, 22.438], [0.881, 3.557, 16.775], [0.395, 8.725, 14.633], [9.159, 5.351, 20.578], [7.498, 7.806, 23.817], [0.503, 6.559, 22.236], [3.998, 4.031, 22.448], [5.749, 5.142, 22.722], [3.996, 7.809, 23.823], [0.895, 8.246, 18.906], [5.748, -0.103, 22.73], [0.498, 4.03, 22.448], [9.248, 1.26, 24.21], [3.79, 3.74, 17.561], [2.247, 1.265, 24.218], [3.998, 2.561, 23.841], [5.748, 1.262, 24.208], [0.973, 5.612, 15.93], [9.884, 8.805, 17.812], [2.408, 1.312, 15.89], [2.248, 8.957, 24.254], [2.248, 3.709, 24.261], [7.191, 3.176, 14.142], [4.657, 8.185, 16.815], [9.244, 3.705, 24.259], [0.501, 9.284, 22.438], [3.99, 1.312, 22.255], [8.251, 3.76, 17.004], [2.247, 6.515, 24.201], [2.109, 5.914, 17.584], [7.497, 1.307, 22.252], [7.484, 2.718, 19.37], [4.492, 5.882, 18.777], [6.048, 5.234, 20.678], [6.254, 8.194, 19.413], [5.568, 4.302, 19.057], [0.212, 7.563, 16.328], [3.986, 6.56, 22.237], [0.349, 6.637, 19.968], [0.5, 7.807, 23.822], [5.75, 8.953, 24.249], [2.248, -0.097, 22.735], [7.498, 9.28, 22.431], [4.736, 2.756, 19.923], [4.768, 9.624, 13.968], [3.996, 9.284, 22.438], [4.015, 6.371, 16.996], [0.498, 2.56, 23.842], [4.017, 0.971, 20.132], [9.249, 6.51, 24.19], [0.626, 1.121, 20.012], [9.248, 5.141, 22.722], [2.248, 5.147, 22.726], [7.38, 6.836, 20.174], [5.78, 0.119, 20.637], [5.751, 3.707, 24.26], [5.809, 5.46, 16.243], [2.236, 0.093, 20.629], [5.746, 6.513, 24.188], [0.5, 1.312, 22.255], [7.498, 2.558, 23.838], [1.82, 5.203, 20.298], [9.32, 0.259, 20.56], [9.247, 8.95, 24.248], [8.788, 4.009, 12.206], [9.007, 4.069, 18.944], [9.25, -0.103, 22.731], [2.985, 5.52, 15.321], [7.496, 6.554, 22.234], [1.861, 4.108, 18.61], [4.649, 0.286, 18.249], [3.772, 1.733, 17.218], [5.31, 2.093, 15.989], [6.142, 5.541, 13.246], [9.249, 3.784, 14.112], [6.804, 3.908, 12.23], [0.039, 0.512, 18.164], [6.788, 8.018, 13.537], [7.508, 1.547, 16.093], [9.671, 2.061, 15.018], [7.259, 0.074, 13.387], [0.128, 3.005, 19.52], [9.234, 5.488, 15.226], [7.39, 5.489, 18.588], [4.638, 3.989, 14.79], [6.242, 9.017, 17.619], [9.607, 9.257, 13.245], [7.614, -0.037, 18.171], [7.966, 7.763, 17.009], [7.761, 5.787, 16.586], [0.536, 1.476, 16.394], [10.363, 5.447, 18.291], [10.173, 10.072, 15.973]]}, "run_times": ["melt and quench of 2 cells with the learned potential PET-MAD, 64 runs (167 atoms): 2,199 to 6,487 s each on 4 vCPUs (AMD EPYC, Intel Xeon).", "r²SCAN relaxation, 127 runs (167 atoms): 126 to 1,233 s each on 16 vCPUs (AMD EPYC, Intel Xeon).", "HSE06 single point, 4 runs (167 atoms): 661 to 1,401 s each on 16 vCPUs (AMD EPYC, Intel Xeon)."]}